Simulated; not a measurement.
{"formula": "LiClO4", "space_group": "Pnma", "property": "dielectric response", "method": {"name": "r²SCAN perturbation theory, at 0 K", "program": "dft", "known_error": "In our tests against measurements, in r²SCAN, electronic permittivities of main-group and closed-shell compounds were typically 4% too high (65 crystals)."}, "notes": ["The indices and the reflectance, at normal incidence, hold well below the gap and above the vibrations, and the polarisability is by Clausius and Mossotti's relation. A single permittivity is a mean over directions, and the single index and the reflectance follow from the mean electronic permittivity. The principal indices are listed lowest first, and the birefringence is their spread.", "Tensors have x along a and y in the plane of a and b, and a Born tensor is that of the atom at its site's listed position, with a row for each direction of the field. An element's sites are numbered in the structure's order.", "The listed frequencies are harmonic, at Γ and transverse, with each degenerate set given once, and a negative one is imaginary. Stability away from Γ wasn't calculated.", "The remaining notes are on the crystal's structure and ground state.", "The gap in r²SCAN is typically 20 to 30% too narrow, by our tests."], "caution": "The crystal's structure or ground state is in some doubt; see the notes after the results.", "values": {"static_permittivity": null, "electronic_permittivity": 2.31, "ionic_permittivity": null, "refractive_index": 1.52, "principal_refractive_indices": [1.518, 1.519, 1.523], "birefringence": 0.004, "reflectance_below_the_gap": 0.043, "electronic_polarisability_Å3_per_formula_unit": 5.13, "static_permittivity_tensor": null, "electronic_permittivity_tensor": [[2.31, 0, 0], [0, 2.3, 0], [0, 0, 2.32]], "born_charges_e": [{"site": "Li", "mean": 1.26, "tensor": [[1.33, -0.17, 0.05], [0.12, 1.17, 0.19], [0.04, -0.12, 1.28]]}, {"site": "Cl", "mean": 3.47, "tensor": [[3.41, 0, -0.06], [0, 3.49, 0], [0.21, 0, 3.51]]}, {"site": "O1", "mean": -1.18, "tensor": [[-0.87, 0, 0.51], [0, -0.82, 0], [0.43, 0, -1.84]]}, {"site": "O2", "mean": -1.24, "tensor": [[-2.1, 0, 0.04], [0, -0.9, 0], [-0.06, 0, -0.72]]}, {"site": "O3", "mean": -1.16, "tensor": [[-0.88, -0.34, -0.27], [-0.35, -1.47, -0.51], [-0.31, -0.51, -1.12]]}], "infrared_active_frequencies_cm-1": [-103, 67, 94, 95, 132, 147, 159, 164, 170, 232, 293, 306, 388, 419, 430, 467, 475, 479, 609, 610, 620, 621, 659, 967, 970, 1082, 1102, 1115, 1132, 1140], "permittivity_that_each_adds": null, "other_optical_frequencies_cm-1": [-99, 72, 97, 117, 119, 120, 122, 122, 126, 142, 152, 154, 156, 161, 171, 190, 236, 379, 450, 460, 473, 475, 482, 606, 609, 612, 620, 653, 662, 672, 966, 967, 1062, 1105, 1120, 1161, 1165, 1180, 1202], "highest_polar_longitudinal_frequency_cm-1": 1220}, "structure": {"cell": {"a": 8.653, "b": 6.776, "c": 4.826}, "sites": [["Li", "4a", 0, 0, 0], ["Cl", "4c", 0.1823, 0.25, 0.4642], ["O", "4c", 0.1301, 0.25, 0.7487], ["O", "4c", 0.3508, 0.25, 0.4545], ["O", "8d", 0.128, 0.0746, 0.3274]], "relaxed_in": "r²SCAN", "starting_structure": "a measured one from the Crystallography Open Database"}, "ground_state": {"method": "r²SCAN", "program": "dft", "energy_above_hull_meV_per_atom": 64, "magnetic_order": "none"}, "notes_on_the_results": {"notes": ["The static permittivity is too unsure to count as a result. A vibration at Γ is imaginary, at 103i cm⁻¹, so in r²SCAN the crystal would distort, unless zero-point motion or heat holds it. The ions' response holds only at a minimum. Moving the atoms along the vibration at 103i cm⁻¹ would lower the space group to Pna2_1. From the electrons and the real vibrations alone, the static permittivity would be 15.2 along a, 4.71 along b and 9.21 along c, with a mean of 9.70. That leaves out a polar vibration that came out imaginary or at zero, so a real crystal's value may be far higher for a field along that vibration's dipole.", "The lowest optical vibration's kinetic energy is 86% Li and 13% O, and the highest one's 56% O and 44% Cl.", "The structure's symmetry forbids piezoelectricity.", "The remaining notes are on the crystal's structure and ground state.", "Learned potentials relaxed some other structures of this formula and put them higher, and DFT didn't calculate them, so one may still be lower."]}, "run_times": {"this_property": ["r²SCAN DFPT Γ-point phonons, permittivity and Born charges with their ground state (24 atoms, 36 k-points, further k-points of its own for the field's response): 35 s on 16 vCPUs (Intel Xeon)."]}}